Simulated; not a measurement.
{"formula": "TlV5S8", "space_group": "Cm", "property": "dielectric response", "method": {"name": "r²SCAN finite displacements for the vibrations and the Born charges, by forces and Berry phases, and HSE06 perturbation theory for the electronic permittivity, at 0 K, in its magnetic order and averaged over that order's domains", "program": "dft", "known_error": "In our tests of this method on magnetic insulators in which HSE06 gave a value, most of them with a U, the electronic permittivity was typically 5% from the measured one (12 crystals, whose mean errors reached 10%), and the static one typically 7% (15, many measured at room temperature, whose mean errors reached 21%)."}, "notes": ["Perturbation theory here doesn't take r²SCAN with spin, so the electronic permittivity is HSE06's, on the same structure.", "The indices and the reflectance, at normal incidence, hold well below the gap and above the vibrations, and the polarisability is by Clausius and Mossotti's relation. A single permittivity is a mean over directions, and the single index and the reflectance follow from the mean electronic permittivity. The principal indices are listed lowest first, and the birefringence is their spread.", "Tensors have x along a and y in the plane of a and b, and a Born tensor is that of the atom at its site's listed position, with a row for each direction of the field. An element's sites are numbered in the structure's order.", "The listed frequencies are harmonic, at Γ and transverse, with each degenerate set given once. Stability away from Γ wasn't calculated.", "The static permittivity is for a cell that keeps its shape, so it leaves out any part from a piezoelectric strain.", "The values leave out spin–orbit coupling.", "The remaining notes are on the crystal's structure and ground state.", "r²SCAN can choose the wrong magnetic order, or give one to a crystal that really has none."], "caution": "Some of these results are doubtful; see the notes after them.", "structure": {"cell": {"a": 17.69, "b": 3.495, "c": 8.598, "beta": 105.21}, "sites": [["Tl", "2a", 0, 0, 0], ["V", "2a", 0.1534, 0, 0.4715], ["V", "2a", 0.2067, 0, 0.8414], ["V", "2a", 0.4902, 0, 0.4981], ["V", "2a", 0.7841, 0, 0.1401], ["V", "2a", 0.8462, 0, 0.5097], ["S", "2a", 0.0718, 0, 0.6522], ["S", "2a", 0.2594, 0, 0.3322], ["S", "2a", 0.3327, 0, 0.0032], ["S", "2a", 0.4116, 0, 0.6785], ["S", "2a", 0.5799, 0, 0.3169], ["S", "2a", 0.6586, 0, 0.9797], ["S", "2a", 0.7372, 0, 0.6525], ["S", "2a", 0.9214, 0, 0.3272]], "relaxed_in": "r²SCAN", "starting_structure": "a measured one from the Crystallography Open Database"}, "values": {"static_permittivity": 19.1, "electronic_permittivity": 10.5, "ionic_permittivity": 8.6, "refractive_index": 3.24, "principal_refractive_indices": [3.001, 3.246, 3.469], "birefringence": 0.468, "reflectance_below_the_gap": 0.28, "electronic_polarisability_Å3_per_formula_unit": 46.6, "static_permittivity_tensor": [[16.3, 0, 1.0], [0, 22.0, 0], [1.0, 0, 19.1]], "electronic_permittivity_tensor": [[9.46, 0, 0.7], [0, 12.0, 0], [0.7, 0, 10.1]], "born_charges_e": [{"site": "Tl", "mean": 2.5, "tensor": [[2.45, 0, -0.11], [0, 1.98, 0], [0.31, 0, 3.08]]}, {"site": "V1", "mean": 2.92, "tensor": [[2.51, 0, 0.04], [0, 3.12, 0], [0.3, 0, 3.13]]}, {"site": "V2", "mean": 0.54, "tensor": [[1.65, 0, 0.17], [0, -0.05, 0], [-0.1, 0, 0.02]]}, {"site": "V3", "mean": 1.84, "tensor": [[2.24, 0, 0.64], [0, 2.08, 0], [0.16, 0, 1.2]]}, {"site": "V4", "mean": 1.21, "tensor": [[1.24, 0, 0.62], [0, 0.45, 0], [-0.4, 0, 1.94]]}, {"site": "V5", "mean": 0.99, "tensor": [[1.15, 0, 0.26], [0, -0.36, 0], [-0.21, 0, 2.17]]}, {"site": "S1", "mean": -1.99, "tensor": [[-2.89, 0, -1.06], [0, -1.41, 0], [-0.89, 0, -1.68]]}, {"site": "S2", "mean": -2.19, "tensor": [[-1.44, 0, -0.2], [0, -2.29, 0], [0.6, 0, -2.86]]}, {"site": "S3", "mean": -0.38, "tensor": [[-1.52, 0, -0.14], [0, 0.2, 0], [0.03, 0, 0.18]]}, {"site": "S4", "mean": -0.6, "tensor": [[-0.14, 0, -0.19], [0, 0.1, 0], [-0.26, 0, -1.76]]}, {"site": "S5", "mean": -2.25, "tensor": [[-1.61, 0, 0.12], [0, -2.69, 0], [-0.71, 0, -2.46]]}, {"site": "S6", "mean": -0.29, "tensor": [[-1.43, 0, -0.05], [0, 0.13, 0], [0.36, 0, 0.43]]}, {"site": "S7", "mean": -1.83, "tensor": [[-1.57, 0, 0.69], [0, -2.01, 0], [1.1, 0, -1.92]]}, {"site": "S8", "mean": -0.46, "tensor": [[-0.66, 0, -0.79], [0, 0.75, 0], [-0.28, 0, -1.48]]}], "infrared_active_frequencies_cm-1": [26, 40, 47, 102, 107, 113, 114, 138, 147, 148, 160, 167, 173, 206, 226, 239, 242, 252, 255, 261, 262, 273, 276, 278, 280, 284, 288, 292, 296, 306, 309, 316, 328, 338, 349, 356, 375, 397, 402], "permittivity_that_each_adds": [2.45, 1.59, 2.04, 0.1, 0.05, 0.0, 0.0, 0.03, 0.05, 0.01, 0.07, 0.04, 0.0, 0.01, 0.06, 0.18, 0.33, 0.01, 0.06, 0.02, 0.03, 0.01, 0.04, 0.05, 0.0, 0.17, 0.02, 0.19, 0.15, 0.06, 0.16, 0.01, 0.16, 0.01, 0.03, 0.13, 0.0, 0.16, 0.11], "other_optical_frequencies_cm-1": [], "highest_polar_longitudinal_frequency_cm-1": 412}, "ground_state": {"method": "r²SCAN", "program": "dft", "energy_above_hull_meV_per_atom": 0, "magnetic_order": "ferrimagnetic"}, "notes_on_the_results": {"notes": ["Those differ slightly, which adds to the error of any difference between the runs, and can by itself fail a check.", "For one entry of the Born tensor of the site V5, r²SCAN gives −0.36 e and HSE06 gives 2.55 e. So large a difference is rare in our runs, and either calculation's Born charges may be far off, as may any figure that rests on them.", "Of the 8.60 that the ions add to the mean permittivity, 2.45 comes from the vibration at 26 cm⁻¹ (kinetic energy 71% Tl, 14% V and 14% S), 2.04 from that at 47 cm⁻¹ (71% Tl, 15% S and 15% V) and 1.59 from that at 40 cm⁻¹ (71% Tl, 15% S and 14% V). The polar vibrations' mean frequency, weighted by what each adds and taken over inverse squares, is 39 cm⁻¹.", "The lowest optical vibration's kinetic energy is 71% Tl, 14% V and 14% S, and the highest one's 58% S and 42% V.", "Where the gap without exact exchange is narrow or closed, as it is here, HSE06's electronic permittivity can be far off.", "For comparison, the crystal was relaxed again and calculated wholly in PBEsol, with a U of 2.4 eV on V. Its volume there is 1.8% smaller, and its space group is P1. Its gap on the k-mesh is then 0.41 eV. That gives a mean electronic permittivity of 16.54 and a static one of 28.5, with the lowest vibration at 26 cm⁻¹. That relaxation, and any run in PBEsol with phonons or Berry phases, count in this record's times, but not in its values.", "The remaining notes are on the crystal's structure and ground state.", "Its volume ends 8% larger than in the measured structure from which it began, which is beyond the usual error.", "The crystal's relaxation began in space group C2 with 14 atoms in the primitive cell, and didn't keep that symmetry.", "Calculated moments can open a gap as narrow as this crystal's in one that is really a metal, as r²SCAN's do in TaSe₂, though a real gap may also be wider."]}, "run_times": {"this_property": ["r²SCAN finite-difference Γ-point phonons with their ground state (14 atoms, 176 k-points, spin-polarised): 48 min on 16 vCPUs (Intel Xeon).", "r²SCAN single point with Berry-phase polarisation, 85 runs (14 atoms, 220 k-points, spin-polarised): 28 s to 2.0 min each on 16 vCPUs, summing to 77 min.", "HSE06 single point (14 atoms, 36 k-points, spin-polarised): 75 s on 16 vCPUs (AMD EPYC).", "HSE06 DFPT permittivity and Born charges with their ground state (14 atoms, 36 k-points, further k-points of its own for the field's response, spin-polarised): 35 min on 32 vCPUs (Intel Xeon).", "r²SCAN finite-difference Γ-point phonons with their ground state (14 atoms, 648 k-points, spin-polarised): 4.3 h on 16 vCPUs (Intel Xeon).", "PBEsol+U single point, 16 runs (14 atoms, spin-polarised): from 13 s (24 k-points, light settings) to 56 s (48 k-points) on 4 vCPUs (AMD EPYC), summing to 7.7 min.", "PBEsol+U single point (14 atoms, 192 k-points, spin-polarised): 32 s on 16 vCPUs (AMD EPYC).", "PBEsol+U search for the lowest filling of the orbitals, 2 runs (14 atoms, spin-polarised, light settings): 19 s (16 k-points) and 2.6 min (20 k-points) on 4 vCPUs (AMD EPYC).", "PBEsol+U relaxation, 2 runs (14 atoms, spin-polarised): 44 s (176 k-points, 2 steps) and 62 s (84 k-points, 11 steps) on 16 vCPUs (AMD EPYC).", "PBEsol+U single point with band energies, 2 runs (14 atoms, 176 k-points, spin-polarised): 33 s (bands at 45 k-points) and 55 s (bands at 276 k-points) on 16 vCPUs (AMD EPYC).", "PBEsol+U DFPT Γ-point phonons, permittivity and Born charges with their ground state (14 atoms, 176 k-points, further k-points of its own for the field's response, spin-polarised): 15 min on 16 vCPUs (Intel Xeon).", "PBEsol+U DFPT Γ-point phonons with their ground state (14 atoms, 648 k-points, spin-polarised): 20 min on 16 vCPUs (AMD EPYC).", "Together these used 131 vCPU-hours."]}}